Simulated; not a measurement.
{"formula": "Rb3SnBr6", "space_group": "R-3", "property": "orbital make-up of the electronic states", "method": {"name": "r²SCAN+rVV10, with Löwdin's projections of the states", "program": "our DFT code", "known_error": "In our tests on 61 crystals, our DFT code and VASP agreed within 0.05 eV on a centre and 1 point on a share nine times in ten, but another choice of orbitals often changes a share by 10 to 60% of itself, and typically moves a centre by 0.1 eV, or by 0.3 for an early metal's d and 0.7 for a metal's p."}, "notes": ["Our DFT code projects the states on free atoms' orbitals, made orthogonal by Löwdin's method, and our own script averages over energy, so counts and shares are approximate.", "A shell's centre is the mean energy of the middle 80% of its filled states, over all its element's atoms, and its marks are the means around their 10% and 90% points. Its count includes its share of the bonds, so a formally empty shell has one too.", "Energies are from the valence-band top, and states are counted down to −17 eV. A shell may have gaps between its marks, so its centre is a mean and needn't be a level. Weight in a distant band can pull a mark far out, and the centre too.", "The shares of the highest filled and the lowest empty state are means over any states that are degenerate with them. Those within 0.3 eV can differ, since a flatter band nearby can outweigh that state.", "The rest of the states lies in shells that aren't named, such as most elements' outer s, or in no orbital, as between the atoms. Most metals' empty p shells aren't projected on, so their neighbours' counts and shares take in part of that weight.", "These states are calculated without spin–orbit coupling, which would split Br 4p, Rb 4p and Sn 5p."], "caution": "The crystal's structure or ground state is in some doubt; see the notes after the results.", "structure": {"cell": {"a": 13.153, "c": 15.337}, "sites": [["Rb", "18f", 0.0158, 0.3897, 0.2527], ["Sn", "3a", 0, 0, 0], ["Sn", "3b", 0, 0, 0.5], ["Br", "18f", 0.023, 0.195, 0.3892], ["Br", "18f", 0.0392, 0.8605, 0.8998]], "relaxed_in": "r²SCAN+rVV10", "starting_structure": "a calculated one from the Alexandria database"}, "values": {"filled_shells": {"Rb 4p": {"electrons_per_atom": 6.0, "centre_eV": -10.42, "lower_mark_eV": -10.5, "upper_mark_eV": -10.3}, "Sn 5s": {"electrons_per_atom": 1.6, "centre_eV": -6.3, "lower_mark_eV": -11.3, "upper_mark_eV": -0.1}, "Sn 5p": {"electrons_per_atom": 1.7, "centre_eV": null, "lower_mark_eV": null, "upper_mark_eV": -2.9}, "Br 4p": {"electrons_per_atom": 5.5, "centre_eV": -2.37, "lower_mark_eV": -4.0, "upper_mark_eV": -1.5}}, "shares_within_0.3_eV_of_the_valence_band_top_percent": {"Br 4p": 67, "Sn 5s": 29, "the rest": 4}, "shares_within_0.3_eV_of_the_conduction_band_bottom_percent": {"Br 4p": 56, "Sn 5s": 37, "the rest": 6}, "shares_of_the_highest_filled_state_percent": {"Br 4p": 68, "Sn 5s": 30, "the rest": 2}, "shares_of_the_lowest_empty_state_percent": {"Br 4p": 56, "Sn 5s": 36, "the rest": 8}}, "ground_state": {"method": "r²SCAN+rVV10", "program": "our DFT code", "energy_above_hull_meV_per_atom": 48, "magnetic_order": "none"}, "notes_on_the_results": {"notes": ["Part of Sn 5p lies far down, among the s bands, which pull its lower mark down to −15.3 eV, and can pull its centre too, which comes out at −6.03 eV, so neither is given as a value.", "The highest energy at which Rb 4p holds most of the states is −10.31 eV, and the next band begins 2.15 eV above that.", "The remaining notes are on the crystal's structure and ground state.", "At its size, the gap in r²SCAN+rVV10 is typically 20 to 40% too narrow, by our tests, and can be under half the real one."]}, "run_times": {"this_property": ["Our DFT code, r²SCAN+rVV10 single point with density of states (20 atoms, 4×4×4 k-mesh, 6×6×6 k-mesh for the density of states): 44 s on 16 vCPUs (Intel Xeon)."]}}